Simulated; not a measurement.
{"formula": "Sc5Rh6Sn", "space_group": "Cmmm", "property": "plasma frequency and Fermi velocity", "method": {"name": "r²SCAN", "program": "The DFT code and BoltzTraP2 26.3.1", "known_error": "In our tests on 28 metals, its plasma frequencies missed the measured ones by 13% in the median and were mostly too high, most of all in the magnets Fe and FeSn, at 1.7 and 2.6 times the measured."}, "notes": ["BoltzTraP2 interpolated the bands from 1222 irreducible k-points. The sums over the Fermi surface are at 300 K, without spin–orbit coupling. The plasma frequency is Drude's, unscreened. All electrons are taken to have one mean free path λ, which isn't calculated. Correlations that make electrons heavier are left out."], "values": {"plasma_frequency_eV": 3.47, "rms_fermi_velocity_1e5_m_per_s": 4.5, "resistivity_times_mean_free_path_1e-16_ohm_m2": 19.9, "lowest_plasma_frequency_eV": 3.0, "highest_plasma_frequency_eV": 3.75, "resistivity_times_mean_free_path_along_best_axis_1e-16_ohm_m2": 16.3, "resistivity_times_mean_free_path_along_worst_axis_1e-16_ohm_m2": 29.7}, "structure": {"cell": {"a": 4.545, "b": 13.632, "c": 6.388}, "sites": [["Sc", "2a", 0, 0, 0], ["Sc", "4i", 0, 0.3331, 0], ["Sc", "4j", 0, 0.3359, 0.5], ["Rh", "4l", 0, 0.5, 0.2457], ["Rh", "8n", 0, 0.1674, 0.25], ["Sn", "2d", 0, 0, 0.5]], "relaxed_in": "r²SCAN", "starting_structure": "a calculated one from the Alexandria database"}, "ground_state": {"method": "r²SCAN", "program": "dft", "energy_above_hull_meV_per_atom": 11, "magnetic_order": "none"}, "notes_on_the_results": {"notes": ["The plasma frequency is 3.75 eV along b, 3.62 along a and 3.00 along c, with a root mean square of 3.47. On their own k-mesh, these sums have 0.38 states per eV and atom at the Fermi level.", "The resistivity times λ is 16.3 × 10⁻¹⁶ Ω m² along b, 17.9 along a and 29.7 along c, with a harmonic mean of 19.9."]}, "run_times": {"this_property": ["r²SCAN single point with band energies, 8 runs (12 atoms, 216 k-points): from 7 s (bands at 80 k-points) to 23 s (bands at 320 k-points) on 16 vCPUs, summing to 2.4 min.", "BoltzTraP2, band interpolation and Boltzmann transport, 4 runs (12 atoms, 7 bands): from 6 s (80 irreducible k-points) to 9 s (1,222 irreducible k-points) on 4 vCPUs (AMD EPYC), summing to 28 s.", "Together these used 40 vCPU-minutes."]}}